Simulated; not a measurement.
{"formula": "BaMg2Ni", "space_group": "Cmcm", "property": "orbital make-up of the electronic states", "method": {"name": "r²SCAN, with Löwdin's projections of the states", "program": "our DFT code", "known_error": "In our tests on 61 crystals, our DFT code and VASP agreed within 0.05 eV on a centre and 1 point on a share nine times in ten, but another choice of orbitals often changes a share by 10 to 60% of itself, and typically moves a centre by 0.1 eV, or by 0.3 for an early metal's d and 0.7 for a metal's p."}, "notes": ["Our DFT code projects the states on free atoms' orbitals, made orthogonal by Löwdin's method, and our own script averages over energy, so counts and shares are approximate.", "A shell's centre is the mean energy of the middle 80% of its filled states, over all its element's atoms, and its marks are the means around their 10% and 90% points. Its count includes its share of the bonds, so a formally empty shell has one too.", "Energies are from the Fermi level, and states are counted down to −12 eV, or −17 for Ba 5p. A shell may have gaps between its marks, so its centre is a mean and needn't be a level. Weight in a distant band can pull a mark far out, and the centre too.", "Densities of states are of both spins, and are converged to about 5%, except beside narrow peaks and in dips. Those at the Fermi level are averaged over about 0.1 eV, so beside a steep edge they take in its tail.", "The empty d shell of Ba is projected on for the shares, and not for the counts.", "The d shell of Ba is wide enough to take in part of the neighbours' states, so its weight at the Fermi level can be too high.", "These states are calculated without spin–orbit coupling, which would split Ba 5p."], "caution": "Some of these results are doubtful; see the notes after them.", "values": {"filled_shells": {"Ba 5p": {"electrons_per_atom": 6.0, "centre_eV": -13.88, "lower_mark_eV": -14.1, "upper_mark_eV": -13.7}, "Ni 3d": {"electrons_per_atom": 9.2, "centre_eV": -1.3, "lower_mark_eV": -1.8, "upper_mark_eV": -0.8}}, "states_at_the_fermi_level_per_eV_per_atom": 0.65, "mean_states_per_eV_per_atom_in_ranges_from_the_fermi_level": {"−1.5 to 0 eV": 1.56, "−0.3 to 0 eV": 0.62, "0 to 0.3 eV": 0.64, "0 to 1.5 eV": 0.63}, "shares_at_the_fermi_level_percent": {"Ba 5d": 36, "Ni 3d": 19, "the rest": 45}, "states_at_the_fermi_level_per_eV_per_atom_of_its_element": {"Ba 5d": 0.95, "Ni 3d": 0.5}}, "structure": {"cell": {"a": 4.39, "b": 11.658, "c": 8.157}, "sites": [["Ba", "4c", 0, 0.0456, 0.25], ["Mg", "8f", 0, 0.3214, 0.0642], ["Ni", "4c", 0, 0.7746, 0.25]], "relaxed_in": "r²SCAN", "starting_structure": "a calculated one from the Alexandria database"}, "ground_state": {"method": "r²SCAN", "program": "our DFT code", "energy_above_hull_meV_per_atom": 83, "magnetic_order": "none"}, "notes_on_the_results": {"notes": ["Within 1.5 eV of the Fermi level the density of states, per eV and atom and averaged over about 0.1 eV, is highest (4.74) at −1.20 eV. It stays above half of that from −1.48 to −1.07 eV. Within 1.5 eV of the Fermi level it is lowest (0.34) at the upper end of that range.", "The rest of the states lies in shells that aren't named, such as most elements' outer s, or in no orbital, as between the atoms. At the Fermi level it is so large that the named shells are a poor description. Most metals' empty p shells aren't projected on, so their neighbours' counts and shares take in part of that weight."]}, "run_times": {"this_property": ["Our DFT code, r²SCAN single point with density of states, 2 runs (8 atoms, 405 k-points, 2,048-point k-mesh for the density of states): 28 to 33 s each on 16 vCPUs (AMD EPYC).", "Of these, the runs added for the analysis of the shells (methods run: r²SCAN) used 8.8 vCPU-minutes.", "Of these, the runs added for the analysis of the Fermi level (methods run: r²SCAN) used 7.5 vCPU-minutes.", "A calculation may also rest on runs that weren't added for it."]}}